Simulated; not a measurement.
{"formula": "La3Pd7Ag2", "space_group": "R-3m", "property": "orbital make-up of the electronic states", "method": {"name": "r²SCAN, with Löwdin's projections of the states", "program": "our DFT code", "known_error": "In our tests on 61 crystals, our DFT code and VASP agreed within 0.05 eV on a centre and 1 point on a share nine times in ten, but another choice of orbitals often changes a share by 10 to 60% of itself, and typically moves a centre by 0.1 eV, or by 0.3 for an early metal's d and 0.7 for a metal's p."}, "notes": ["Our DFT code projects the states on free atoms' orbitals, made orthogonal by Löwdin's method, and our own script averages over energy, so counts and shares are approximate.", "A shell's centre is the mean energy of the middle 80% of its filled states, over all its element's atoms, and its marks are the means around their 10% and 90% points. Its count includes its share of the bonds, so a formally empty shell has one too.", "Energies are from the Fermi level, and states are counted down to −12 eV, or −17 for La 5d. A shell may have gaps between its marks, so its centre is a mean and needn't be a level. Weight in a distant band can pull a mark far out, and the centre too.", "Densities of states are of both spins, and are converged to about 5%, except beside narrow peaks and in dips. Those at the Fermi level are averaged over about 0.1 eV, so beside a steep edge they take in its tail.", "The rest of the states lies in shells that aren't named, such as most elements' outer s, or in no orbital, as between the atoms. Most metals' empty p shells aren't projected on, so their neighbours' counts and shares take in part of that weight.", "The d shell of La is wide enough to take in part of the neighbours' states, so its weight in the filled states and at the Fermi level can be too high.", "The f shell of La is empty in the free atom, so its count is mixed in from other states, and its weight in the filled states and at the Fermi level depends much on the projection."], "structure": {"cell": {"a": 5.512, "c": 26.925}, "sites": [["La", "3a", 0, 0, 0], ["La", "6c", 0, 0, 0.1377], ["Pd", "3b", 0, 0, 0.5], ["Pd", "18h", 0.1652, 0.8348, 0.2487], ["Ag", "6c", 0, 0, 0.3335]], "relaxed_in": "r²SCAN", "starting_structure": "a calculated one from the Alexandria database"}, "values": {"filled_shells": {"La 5d": {"electrons_per_atom": 2.0, "centre_eV": -2.8, "lower_mark_eV": -5.0, "upper_mark_eV": -0.4}, "La 4f": {"electrons_per_atom": 0.2, "centre_eV": -2.44, "lower_mark_eV": -4.5, "upper_mark_eV": -0.4}, "Pd 4d": {"electrons_per_atom": 9.3, "centre_eV": -2.99, "lower_mark_eV": -4.6, "upper_mark_eV": -1.5}, "Ag 4d": {"electrons_per_atom": 9.8, "centre_eV": -5.2, "lower_mark_eV": -5.8, "upper_mark_eV": -3.3}}, "states_at_the_fermi_level_per_eV_per_atom": 0.48, "mean_states_per_eV_per_atom_in_ranges_from_the_fermi_level": {"−1.5 to 0 eV": 0.52, "−0.3 to 0 eV": 0.41, "0 to 0.3 eV": 0.45, "0 to 1.5 eV": 0.9}, "shares_at_the_fermi_level_percent": {"La 5d": 35, "Pd 4d": 22, "La 4f": 4, "Ag 4d": 2, "the rest": 38}, "states_at_the_fermi_level_per_eV_per_atom_of_its_element": {"La 5d": 0.66, "La 4f": 0.078, "Pd 4d": 0.18, "Ag 4d": 0.045}}, "ground_state": {"method": "r²SCAN", "program": "our DFT code", "energy_above_hull_meV_per_atom": 37, "magnetic_order": "none"}, "notes_on_the_results": {"notes": ["Within 1.5 eV of the Fermi level the density of states, per eV and atom and averaged over about 0.1 eV, is highest (2.58) at the upper end of that range. Within 1.5 eV of the Fermi level it is lowest (0.38) at −0.25 eV."]}, "run_times": {"this_property": ["Our DFT code, r²SCAN single point with density of states (12 atoms, 8×8×8 k-mesh, 14×14×14 k-mesh for the density of states): 84 s on 16 vCPUs (Intel Xeon)."]}}